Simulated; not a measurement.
{"formula": "V2O5", "space_group": "Fdd2", "property": "elastic stiffness", "method": {"name": "r²SCAN, from the stresses under strains of about 1% with the atoms relaxed, at 0 K", "program": "dft", "known_error": "In our tests of r²SCAN on semiconductors and insulators without moments, the bulk modulus was typically 6% from the measured one (167 crystals), and the shear modulus 4%, mostly too high (57)."}, "notes": ["The constants are the independent ones, in Voigt's notation, with x along a and y in the plane of a and b.", "The remaining notes are on the crystal's structure and ground state.", "In our tests on thirteen oxides of pentavalent V, the gap in r²SCAN was from 13% narrower than the measured one to 30% wider, and more often wider."], "caution": "Some of these results are doubtful; see the notes after them.", "structure": {"cell": {"a": 10.146, "b": 19.975, "c": 5.525}, "sites": [["V", "16b", 0.0423, 0.0802, 0], ["O", "8a", 0, 0, 0.1127], ["O", "16b", 0.1018, 0.372, 0.4539], ["O", "16b", 0.1345, 0.3213, 0.0006]], "relaxed_in": "r²SCAN", "starting_structure": "a calculated one from the Alexandria database"}, "values": {"bulk_modulus_GPa": null, "shear_modulus_GPa": null, "young_modulus_GPa": null, "poisson_ratio": null, "elastically_stable": false, "elastic_constants_GPa": {"C11": 25.0, "C12": 0.7, "C13": 8.0, "C22": 33.9, "C23": 1.0, "C33": 7.6, "C44": -0.9, "C55": 9.1, "C66": 0.0}, "density_g_per_cm3": 2.16}, "measured": ["Measured on V2O5 (rhombic, Pmmn): density 3.357 g/cm³ (291 K).", "Measured on V2O5 (Pmmn): density 3.36 g/cm³ (293 K).", "Measured on V2O5 (Pmmn): density 3.335 g/cm³."], "ground_state": {"method": "r²SCAN", "program": "dft", "energy_above_hull_meV_per_atom": 52, "magnetic_order": "none"}, "notes_on_the_results": {"notes": ["The crystal is mechanically unstable, and has no moduli: the strain ε₄ lowers its energy. That strain's stiffness is so near zero that a small error could reverse this.", "The remaining notes are on the crystal's structure and ground state.", "The crystal lies 52 meV per atom above another structure of this formula, one from our own calculations in space group P4/n.", "Another structure of this formula, a measured one (COD 2020756) in space group Pmmn, lies 40 meV per atom below the crystal."]}, "run_times": {"this_property": ["r²SCAN relaxation in a fixed cell for the elastic constants, 7 runs (14 atoms, 81 k-points): from 8 s (2 steps) to 30 s (7 steps) on 16 vCPUs (AMD EPYC), summing to 2.7 min."]}}